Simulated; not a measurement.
{"formula": "C18H24N2O4Pd", "space_group": "P-1", "property": "electric field gradients and quadrupole couplings", "method": {"name": "r²SCAN+rVV10", "program": "dft", "known_error": "In our tests on 74 crystals, 83 quadrupole couplings of various elements lay typically 10% from the measured ones, and within 25% four times in five, though small ones can be far off."}, "notes": ["The gradients are for atoms at rest. Vzz is the tensor's principal value of largest size. A coupling is the size of eQVzz/h, for the isotope's tabulated quadrupole moment Q (Stone, IAEA, INDC(NDS)-0833, 2021). A site's number counts its element's sites in the structure's order.", "Our tests had no ²H, and no ¹⁴N in a molecule. Where water or a CH₃, NH₃ or NH₄ group turns, a measured coupling is an average, and can be far smaller.", "The remaining notes are on the crystal's structure and ground state.", "In a crystal of molecules, the gap in r²SCAN+rVV10 was typically 35 to 45% narrower than by G₀W₀ in our tests."], "caution": "Some of these results are doubtful; see the notes after them.", "values": {"sites": {"N": {"Vzz_1e21_V_per_m2": -3.84, "asymmetry": 0.36, "Vzz_axis": "at 60° to its shortest bond (to C)", "isotope": "14N", "quadrupole_coupling_size_MHz": 1.9, "highest_NQR_line_MHz": 1.59}, "H1": {"Vzz_1e21_V_per_m2": 2.8, "asymmetry": 0.03, "isotope": "2H", "quadrupole_coupling_size_MHz": 0.193, "highest_NQR_line_MHz": 0.146}, "H2": {"Vzz_1e21_V_per_m2": 2.61, "asymmetry": 0.04, "isotope": "2H", "quadrupole_coupling_size_MHz": 0.18, "highest_NQR_line_MHz": 0.137}, "H3": {"Vzz_1e21_V_per_m2": 2.79, "asymmetry": 0.05, "isotope": "2H", "quadrupole_coupling_size_MHz": 0.193, "highest_NQR_line_MHz": 0.147}, "H4": {"Vzz_1e21_V_per_m2": 2.8, "asymmetry": 0.02, "isotope": "2H", "quadrupole_coupling_size_MHz": 0.193, "highest_NQR_line_MHz": 0.146}, "H5": {"Vzz_1e21_V_per_m2": 2.82, "asymmetry": 0.03, "isotope": "2H", "quadrupole_coupling_size_MHz": 0.195, "highest_NQR_line_MHz": 0.148}, "H6": {"Vzz_1e21_V_per_m2": 2.9, "asymmetry": 0.08, "isotope": "2H", "quadrupole_coupling_size_MHz": 0.201, "highest_NQR_line_MHz": 0.154}, "H7": {"Vzz_1e21_V_per_m2": 2.87, "asymmetry": 0.04, "isotope": "2H", "quadrupole_coupling_size_MHz": 0.198, "highest_NQR_line_MHz": 0.151}, "H8": {"Vzz_1e21_V_per_m2": 2.79, "asymmetry": 0.03, "isotope": "2H", "quadrupole_coupling_size_MHz": 0.193, "highest_NQR_line_MHz": 0.146}, "H9": {"Vzz_1e21_V_per_m2": 2.7, "asymmetry": 0.02, "isotope": "2H", "quadrupole_coupling_size_MHz": 0.187, "highest_NQR_line_MHz": 0.141}, "H10": {"Vzz_1e21_V_per_m2": 2.65, "asymmetry": 0.03, "isotope": "2H", "quadrupole_coupling_size_MHz": 0.183, "highest_NQR_line_MHz": 0.139}, "H11": {"Vzz_1e21_V_per_m2": 2.77, "asymmetry": 0.08, "isotope": "2H", "quadrupole_coupling_size_MHz": 0.192, "highest_NQR_line_MHz": 0.148}, "H12": {"Vzz_1e21_V_per_m2": 2.83, "asymmetry": 0.05, "isotope": "2H", "quadrupole_coupling_size_MHz": 0.195, "highest_NQR_line_MHz": 0.149}, "Pd": {"Vzz_1e21_V_per_m2": null}, "C1": {"Vzz_1e21_V_per_m2": 1.09, "asymmetry": 0.42}, "C2": {"Vzz_1e21_V_per_m2": 3.71, "asymmetry": 0.51}, "C3": {"Vzz_1e21_V_per_m2": 0.75, "asymmetry": 0.74}, "C4": {"Vzz_1e21_V_per_m2": 3.0, "asymmetry": 0.95}, "C5": {"Vzz_1e21_V_per_m2": 2.34, "asymmetry": 0.28}, "C6": {"Vzz_1e21_V_per_m2": 3.98, "asymmetry": 0.06}, "C7": {"Vzz_1e21_V_per_m2": 2.74, "asymmetry": 0.19}, "C8": {"Vzz_1e21_V_per_m2": 1.02, "asymmetry": 0.27}, "C9": {"Vzz_1e21_V_per_m2": 2.94, "asymmetry": 0.93}, "O1": {"Vzz_1e21_V_per_m2": 10.5, "asymmetry": 0.27, "isotope": "17O", "quadrupole_coupling_size_MHz": 6.48, "highest_NQR_line_MHz": 1.92}, "O2": {"Vzz_1e21_V_per_m2": -13.8, "asymmetry": 0.28, "isotope": "17O", "quadrupole_coupling_size_MHz": 8.53, "highest_NQR_line_MHz": 2.52}}}, "structure": {"cell": {"a": 8.266, "b": 8.211, "c": 8.378, "alpha": 90.2, "beta": 119.18, "gamma": 116.24}, "sites": [["N", "2i", 0.2658, 0.1273, 0.2713], ["H", "2i", -0.0009, 0.2538, 0.2485], ["H", "2i", 0.071, 0.9625, 0.6928], ["H", "2i", 0.0731, 0.2534, 0.4875], ["H", "2i", 0.13, 0.5815, 0.9274], ["H", "2i", 0.1665, 0.5416, 0.7407], ["H", "2i", 0.218, 0.7593, 0.4846], ["H", "2i", 0.2189, 0.6014, 0.2294], ["H", "2i", 0.3293, 0.8909, 0.1076], ["H", "2i", 0.3863, 0.6315, 0.9781], ["H", "2i", 0.3866, 0.0964, 0.0298], ["H", "2i", 0.434, 0.366, 0.6971], ["H", "2i", 0.3989, 0.9352, 0.7996], ["Pd", "1a", 0, 0, 0], ["C", "2i", 0.0528, 0.1873, 0.361], ["C", "2i", 0.1676, 0.3386, 0.8995], ["C", "2i", 0.2126, 0.5357, 0.886], ["C", "2i", 0.2606, 0.2072, 0.4088], ["C", "2i", 0.3625, 0.7641, 0.5113], ["C", "2i", 0.3641, 0.6784, 0.3698], ["C", "2i", 0.4453, 0.3056, 0.5903], ["C", "2i", 0.4428, 0.0426, 0.153], ["C", "2i", 0.4496, 0.1384, 0.309], ["O", "2i", 0.0521, 0.2608, 0.9697], ["O", "2i", 0.2419, 0.2652, 0.8468]], "relaxed_in": "r²SCAN+rVV10", "starting_structure": "a measured one from the Crystallography Open Database"}, "ground_state": {"method": "r²SCAN+rVV10", "program": "dft", "energy_above_hull_meV_per_atom": 131, "magnetic_order": "none"}, "notes_on_the_results": {"notes": ["In 10²¹ V/m², Vzz comes out as −14.5 (asymmetry 0.33) at Pd. That isn't given as a value, since it's what is left of large parts that cancel, on which our codes have disagreed.", "By Löwdin's projections, N's p orbital along the axis of Vzz holds 1.45 electrons, and the two across it 1.23 each on average. These counts move charge from anions to cations, so they compare only between sites with like neighbours, and to about 0.03 electron. In our tests such counts followed large changes of a gradient, but not always those of about 10%.", "Where the asymmetry is near 1, Vzz's sign and axis say little.", "The remaining notes are on the crystal's structure and ground state.", "Its volume ends 7% smaller than in the measured structure from which it began. The calculation leaves out thermal and zero-point expansion."]}, "run_times": {"this_property": ["r²SCAN+rVV10 single point with electric field gradients (49 atoms, 5×5×5 k-mesh): 31 s on 16 vCPUs (AMD EPYC).", "r²SCAN+rVV10 single point (49 atoms, 5×5×5 k-mesh): 34 s on 16 vCPUs (AMD EPYC).", "Together these used 17 vCPU-minutes."]}}